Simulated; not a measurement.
{"formula": "Cs2O", "space_group": "R-3m", "property": "point defect", "of": {"defect": "Cl on O's site"}, "method": {"name": "DD-RSH-CAM supercell at one k-point, with the atoms held where r²SCAN+rVV10 left them after a search in PBEsol, and corrected for its size", "program": "VASP 6.6.1, with our DFT code for the band gap and the permittivities, and pydefect 0.10.1 for the correction", "known_error": "Seventeen donors' levels were 0.19 eV from measured ones on average, but the six deeper than 0.1 eV were 0.4 off and the worst 1.7."}, "notes": ["Charges from +1 to −1 were calculated, in a supercell of 48 atoms whose images lie 11.5 Å apart. There, at one mean-value k-point, away from Γ, VASP relaxed ten defect structures with PBEsol, and then, with r²SCAN+rVV10, the best at each charge that the defect held. A relaxation stops, often at its first step in the second functional, once it is predicted to gain under 4 meV more in the first or 8 meV in the second, and that gain is counted. One that runs out of steps may have up to 50 meV left. The size correction (after Kumagai and Oba) uses a static permittivity of 5.5 to 13.6 by axis.", "The remaining notes are on the crystal's structure and ground state.", "The gap in r²SCAN+rVV10 is typically 20 to 30% too narrow, by our tests."], "caution": "Some of these results are doubtful; see the notes after them.", "values": {"stable_charges": null, "transition_levels": null}, "structure": {"cell": {"a": 4.132, "c": 19.421}, "sites": [["Cs", "6c", 0, 0, 0.2553], ["O", "3a", 0, 0, 0]], "relaxed_in": "r²SCAN+rVV10", "starting_structure": "a measured one from the Crystallography Open Database"}, "ground_state": {"method": "r²SCAN+rVV10", "program": "our DFT code", "energy_above_hull_meV_per_atom": 0, "magnetic_order": "none"}, "notes_on_the_results": {"notes": ["VASP then ran DD-RSH-CAM on two of the defect's structures and on the perfect cell, with the atoms held. Those are the states that were stable in r²SCAN or might become so, and the hybrid hasn't tested any other charge. The valence-band top is the perfect cell's highest level, moved by r²SCAN's step from its k-point to the true top, and the gap of 3.4 eV is DD-RSH-CAM's by our DFT code. DD-RSH-CAM's share of exact exchange falls from 100% at short range to 24% at long range, which is the inverse of the crystal's electronic permittivity, and is half way between at 0.4 Å.", "Its levels in DD-RSH-CAM aren't settled, since at a charge of 0 a carrier has a wide orbital, which in so small a cell gains up to 0.4 eV too much by exchange with itself.", "Counting from the valence-band top, the study from r²SCAN+rVV10's energies, in HSE06's gap of 2.3 eV, has (+1/0) shallow, about 0.05 eV from the conduction-band bottom by a hydrogen-like model.", "These further numbers aren't settled. By DD-RSH-CAM's own states, at +1 and 0, (+1/0) lies 0.13 eV below the conduction-band bottom. The energy of so spread an electron depends on the cell. At its one k-point, the perfect crystal's lowest empty level lies 0.54 eV above the conduction-band bottom, and the electron gains up to 0.38 eV by exchange with itself."]}, "run_times": {"this_property": ["Our DFT code, r²SCAN DFPT permittivity and Born charges with their ground state (3 atoms, 196 k-points, further k-points of its own for the field's response): 18 s on 4 vCPUs (AMD EPYC).", "Our DFT code, RPA@r²SCAN dielectric matrix at one q-point with its ground state (3 atoms, 4 k-points, 859 empty bands, 150 eV screening cutoff): 9 s on 4 vCPUs (AMD EPYC).", "Our DFT code, DD-RSH-CAM single point (3 atoms, 108 k-points): 12 s on 16 vCPUs (AMD EPYC).", "Our DFT code, DD-RSH-CAM's screened stand-in single point with band energies (3 atoms, 108 k-points, bands at 1 k-point): 13 s on 16 vCPUs (AMD EPYC).", "Our DFT code, r²SCAN single point, 2 runs (3 atoms): 4 s (108 k-points) and 6 s (500 k-points) on 4 vCPUs (AMD EPYC).", "Our DFT code, r²SCAN single point with band energies, 3 runs (3 atoms, 108 k-points): from 4 s (bands at 11 k-points) to 5 s (bands at 19 k-points) on 4 vCPUs (AMD EPYC), summing to 14 s.", "Our DFT code, HSE06 single point with band energies (3 atoms, 108 k-points, bands at 1 k-point): 6 s on 16 vCPUs (AMD EPYC).", "Our DFT code, r²SCAN single point with band energies (3 atoms, 196 k-points, bands at 4 k-points): 3 s on 4 vCPUs (AMD EPYC 9R45).", "Our DFT code, r²SCAN DFPT Γ-point phonons, permittivity and Born charges with their ground state (3 atoms, 196 k-points, further k-points of its own for the field's response): 29 s on 4 vCPUs (Intel Xeon Platinum 8488C).", "pydefect, finite-size charge corrections, 10 runs: 1 to 3 s each on 4 vCPUs, summing to 21 s.", "Its runs, timed or not, include those on the perfect crystal, and the semilocal search for the defect's structures."]}}